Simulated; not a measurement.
{"material": "amorphous As₄₅Te₂₉Se₂₆", "family": "selector and phase-change alloys", "design": {"base": "As", "second": "Te", "second_percent": 29, "third": "Se", "third_percent": 26, "fourth": null, "fourth_percent": 0}, "nominal_atomic_percent": {"As": 45.0, "Se": 26.0, "Te": 29.0}, "method": "One cell of this glass, which learned potentials quenched from the melt and DFT then relaxed. One cell's values scatter about the glass's. The melts were cooled under a load, which was chosen to bring six trial glasses near their measured densities. So fast a quench leaves more disorder than a real glass has, and the composition may really crystallise or unmix. VASP then calculated the cells in r²SCAN+rVV10 at one k-point, without spin. A cell counts as relaxed if no force is over 0.15 eV/Å. A learned potential proposes how the ions follow a strain or a field, and directions in which it slides are pinned. That can leave one cell's modulus a fifth too high. The moduli are Voigt's averages, an upper bound. Neighbours are counted within 0.4 Å of the sum of their covalent radii but not across four-membered rings, and their means are over the atoms. The mean bond length averages each kind of bond's median. The formation energy is from the elements' crystals and molecules, whose runs had their own cutoff and k-meshes, with no correction. The electrons' responses are plain r²SCAN's. The spectrum is of independent electrons on a finer mesh, with the empty bands raised by HSE06's shift. Tauc's line is fitted where α is 100,000 to 400,000 per cm. The index is at 1550 nm, from that spectrum alone. The index leaves out the defects' absorption, below the Tauc gap or under 0.25 eV in r²SCAN. A nearly gapless cell's index can be a fifth from the others'.", "check_against_measurements": {"summary": "Against measurements on chalcogenide films and glasses, this method's mean error, and its root-mean-square error in a change, were: density 3% low and 4% (32 cases, and 1 with no value); Young's modulus 14% low and 20% (32 cases); index 7% high and 11% (18 cases); dielectric constant κ 4% high and 24% (8 cases, and 2 with no value); Tauc gap 22% low and 29% (27 cases). Over amorphous materials of all sorts, they were 1% high and 2% for 50 bond lengths, and 1% high and 13% for 53 coordination numbers. Between like materials the Tauc gap did no better than predicting no change. There were too few cases to judge dielectric constant κ. No formation energy or thermal conductivity was compared.", "properties": {"density": {"bar": "met", "least_change_taken_as_resolved": "10%"}, "Young's modulus": {"bar": "missed, with an error in a change of 20%, against a bar of 13% and 44% for predicting no change", "least_change_taken_as_resolved": "22%"}, "refractive index": {"bar": "missed, with an error in a change of 11%, against a bar of 3.5% and 22% for predicting no change", "least_change_taken_as_resolved": "13%"}, "mean bond length": {"bar": "missed, with an error in a change of 2.7% among films, against a bar of 2% and 22% for predicting no change", "least_change_taken_as_resolved": "4%"}, "mean coordination number": {"bar": "missed, with an error in a change of 13% (15% among films), against a bar of 10% and 69% for predicting no change", "least_change_taken_as_resolved": "17%"}}, "failed": {"Tauc gap, between like materials": "an error in a change of 29%, against a bar of 9% and 24% for predicting no change"}}, "atoms_in_the_cell": {"As": 44, "Se": 26, "Te": 29}, "density_g_per_cm3": 4.952, "youngs_modulus_gpa": 17.966, "mean_coordination": 2.485, "mean_bond_length_angstrom": 2.551, "formation_energy_ev_per_atom": 0.051, "bulk_modulus_gpa": 15.907, "shear_modulus_gpa": 6.848, "failures": [], "structure_from_the_learned_potential": {"cubic_cell_side_angstrom": 14.482, "positions_angstrom": {"As": [[9.788, 11.24, 7.862], [12.026, 6.436, 12.504], [6.558, 10.47, 7.974], [9.389, 9.171, 1.177], [7.135, 2.043, 12.236], [10.834, 3.145, 11.393], [3.599, 12.715, 6.918], [4.889, 2.825, 4.473], [11.341, 12.819, 3.554], [1.35, 13.689, 8.934], [2.737, 7.202, 2.193], [4.281, 9.465, 8.324], [5.397, 13.909, 13.49], [1.77, 8.335, 13.158], [6.195, 3.231, 7.367], [13.949, 5.629, 9.419], [11.024, 10.415, 4.203], [0.061, 1.004, 12.658], [6.465, 0.466, 1.048], [8.998, 7.694, 8.421], [1.834, 0.644, 4.784], [1.669, 11.245, 6.215], [14.211, 12.597, 10.562], [12.997, 0.953, 0.134], [2.08, 3.822, 6.294], [0.278, 9.504, 3.186], [2.655, 5.637, 7.899], [14.383, 9.987, 12.932], [4.777, 10.397, 12.969], [0.607, 7.017, 3.384], [13.626, 6.433, 7.031], [13.445, 9.071, 10.778], [9.469, 14.277, 10.007], [1.409, 2.573, 9.79], [0.686, 6.183, 13.756], [7.552, 9.384, 11.582], [6.379, 11.588, 11.394], [9.577, 2.05, 6.679], [2.428, 0.482, 10.771], [0.677, 0.432, 1.271], [9.676, 7.167, 12.723], [11.554, 0.292, 8.788], [2.512, 5.31, 0.62], [4.726, 0.857, 10.037]], "Se": [[7.642, 1.454, 8.037], [0.487, 1.858, 3.199], [6.613, 9.017, 13.776], [2.44, 9.184, 0.855], [14.164, 10.677, 9.131], [2.41, 10.438, 4.074], [10.277, 11.988, 10.1], [7.319, 2.514, 0.124], [7.554, 12.904, 13.002], [3.199, 4.526, 4.235], [11.658, 6.031, 10.144], [4.515, 12.122, 0.29], [0.22, 1.217, 8.187], [0.704, 7.447, 10.39], [11.602, 9.237, 2.199], [10.488, 14.264, 6.667], [14.212, 4.279, 6.102], [10.917, 9.186, 8.054], [1.369, 11.734, 12.134], [9.527, 6.831, 0.613], [4.222, 1.995, 7.962], [7.485, 8.591, 6.793], [11.204, 2.652, 8.456], [1.778, 1.9, 14.07], [14.149, 3.029, 11.433], [3.71, 11.74, 9.113]], "Te": [[5.723, 7.856, 2.864], [12.572, 12.856, 14.254], [0.072, 13.215, 5.424], [4.93, 6.433, 6.912], [6.378, 5.37, 9.057], [8.346, 4.217, 11.504], [1.44, 7.628, 6.734], [10.449, 0.678, 12.303], [8.011, 0.957, 4.082], [13.265, 9.77, 5.407], [4.498, 6.016, 13.608], [4.693, 2.894, 11.729], [7.108, 4.129, 4.07], [4.258, 1.66, 2.014], [9.806, 12.67, 1.461], [11.734, 3.34, 4.186], [8.278, 8.654, 3.551], [10.491, 5.857, 4.389], [8.146, 12.591, 3.75], [10.202, 9.72, 12.48], [13.545, 6.512, 1.275], [9.096, 5.514, 6.824], [13.705, 12.544, 2.384], [6.063, 5.406, 1.563], [10.118, 1.915, 2.5], [11.697, 4.09, 13.745], [4.806, 8.34, 10.561], [5.668, 11.566, 5.742], [3.386, 13.677, 3.16]]}}, "structure_relaxed_by_dft": {"cubic_cell_side_angstrom": 14.478, "positions_angstrom": {"As": [[9.785, 11.566, 7.464], [12.004, 6.473, 12.549], [7.259, 11.467, 8.021], [9.292, 9.207, 1.195], [7.075, 2.091, 12.256], [10.809, 3.174, 11.477], [3.529, 12.747, 7.207], [4.908, 2.766, 4.472], [11.484, 12.734, 3.536], [1.348, 13.477, 9.081], [2.887, 7.165, 2.07], [4.413, 9.089, 8.162], [5.634, 14.035, 13.547], [1.795, 8.276, 13.092], [6.157, 3.054, 7.353], [13.829, 5.49, 9.455], [11.115, 10.283, 4.031], [0.134, 0.991, 12.683], [6.613, 0.543, 1.176], [8.675, 7.899, 8.463], [1.853, 0.507, 4.84], [1.714, 11.176, 6.291], [14.065, 12.514, 10.665], [13.02, 0.946, 0.117], [2.216, 3.679, 6.352], [0.46, 9.39, 3.211], [2.708, 5.579, 7.909], [14.347, 9.867, 12.954], [4.659, 10.582, 12.838], [0.792, 6.888, 3.367], [13.56, 6.135, 6.998], [13.355, 8.952, 10.772], [9.484, 14.362, 9.962], [1.456, 2.423, 9.739], [0.701, 6.123, 13.706], [7.441, 9.421, 11.623], [6.453, 11.733, 11.398], [9.562, 2.232, 6.667], [2.448, 0.379, 10.854], [0.693, 0.436, 1.302], [9.622, 7.215, 12.695], [11.595, 0.622, 8.856], [2.579, 5.241, 0.553], [4.787, 0.728, 10.115]], "Se": [[7.739, 1.471, 8.178], [0.422, 1.737, 3.307], [6.391, 9.161, 13.779], [2.514, 9.168, 0.76], [14.029, 10.609, 9.182], [2.56, 10.396, 4.166], [10.427, 12.105, 9.763], [7.379, 2.584, 0.138], [7.648, 12.746, 13.222], [3.137, 4.412, 4.219], [11.569, 5.997, 10.199], [4.282, 12.319, 0.062], [0.399, 0.967, 8.092], [0.614, 7.337, 10.344], [11.617, 9.302, 1.924], [10.685, 0.095, 6.656], [14.322, 3.913, 6.29], [10.484, 9.228, 7.614], [1.279, 11.658, 12.164], [9.327, 6.86, 0.573], [4.259, 1.738, 7.979], [6.959, 9.22, 7.168], [11.149, 2.961, 8.454], [1.773, 1.984, 14.122], [14.16, 2.938, 11.331], [3.997, 11.313, 9.094]], "Te": [[5.69, 7.886, 2.88], [12.509, 12.826, 14.223], [0.079, 13.071, 5.427], [4.956, 6.209, 6.755], [6.285, 5.226, 9.021], [8.32, 4.269, 11.524], [1.306, 7.42, 6.701], [10.272, 0.713, 12.386], [8.095, 0.908, 4.235], [13.312, 9.57, 5.328], [4.577, 5.866, 13.483], [4.64, 2.922, 11.65], [7.097, 4.117, 4.011], [4.281, 1.565, 2.077], [9.904, 12.705, 1.462], [11.617, 3.581, 4.329], [8.267, 8.744, 3.637], [10.175, 5.997, 4.264], [8.226, 12.545, 3.792], [10.035, 9.792, 12.426], [13.649, 6.461, 1.299], [8.655, 5.821, 6.735], [13.787, 12.416, 2.239], [6.069, 5.435, 1.564], [10.254, 1.847, 2.689], [11.667, 4.135, 13.793], [4.645, 8.12, 10.46], [5.881, 12.347, 5.919], [3.385, 13.555, 3.177]]}}, "run_times": ["melt and quench on a learned NEP in LAMMPS, and an anneal on PET-MAD-S 1.6, 6 runs (97 to 101 atoms): 1,002 to 1,651 s each on 4 vCPUs (AMD EPYC).", "r²SCAN+rVV10 relaxation in VASP, 6 runs (97 to 101 atoms): 875 to 2,797 s each on 16 vCPUs (AMD EPYC, Intel Xeon).", "r²SCAN response to a field in VASP, 3 runs (97 to 99 atoms): 1,978 to 4,790 s each on 16 vCPUs (AMD EPYC).", "r²SCAN+rVV10 force constants in VASP, 2 runs (97 to 99 atoms): 503 to 581 s each on 16 vCPUs (AMD EPYC, Intel Xeon).", "r²SCAN+rVV10 elastic constants in VASP, 6 runs (97 to 101 atoms): 782 to 1,315 s each on 16 vCPUs (AMD EPYC, Intel Xeon).", "HSE06 levels in VASP, 4 runs (97 to 101 atoms): 205 to 282 s each on 16 vCPUs (AMD EPYC, Intel Xeon).", "r²SCAN optical spectrum in VASP, 4 runs (97 to 101 atoms): 340 to 1,452 s each on 16 vCPUs (AMD EPYC, Intel Xeon).", "r²SCAN response to a field in VASP, with no result: 67 s on 16 vCPUs (Intel Xeon)."]}